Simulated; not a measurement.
{"formula": "La6AgSi2", "space_group": "Immm", "property": "plasma frequency and Fermi velocity", "method": {"name": "r²SCAN", "program": "The DFT code and BoltzTraP2 26.3.1", "known_error": "In our tests on 28 metals, its plasma frequencies missed the measured ones by 13% in the median and were mostly too high, most of all in the magnets Fe and FeSn, at 1.7 and 2.6 times the measured."}, "notes": ["BoltzTraP2 interpolated the bands from 3187 irreducible k-points. The sums over the Fermi surface are at 300 K, without spin–orbit coupling. The plasma frequency is Drude's, unscreened. All electrons are taken to have one mean free path λ, which isn't calculated. Correlations that make electrons heavier are left out.", "These are the figures of the magnetic order that is given, and can change much with that order."], "caution": "The crystal's structure or ground state is in some doubt; see the notes after the results.", "values": {"plasma_frequency_eV": 1.45, "rms_fermi_velocity_1e5_m_per_s": 1.6, "resistivity_times_mean_free_path_1e-16_ohm_m2": 40.7, "lowest_plasma_frequency_eV": 1.28, "highest_plasma_frequency_eV": 1.64, "resistivity_times_mean_free_path_along_best_axis_1e-16_ohm_m2": 32.9, "resistivity_times_mean_free_path_along_worst_axis_1e-16_ohm_m2": 49.1, "spin_polarisation_of_current_percent": -2}, "structure": {"cell": {"a": 10.186, "b": 10.445, "c": 10.495}, "sites": [["La", "8l", 0, 0.195, 0.2554], ["La", "8m", 0.3028, 0, 0.333], ["La", "8n", 0.2656, 0.1682, 0], ["Ag", "2a", 0, 0, 0], ["Ag", "2c", 0.5, 0.5, 0], ["Si", "4g", 0, 0.3411, 0], ["Si", "4j", 0.5, 0, 0.1137]], "relaxed_in": "r²SCAN", "starting_structure": "a calculated one from the Alexandria database"}, "ground_state": {"method": "r²SCAN", "program": "dft", "energy_above_hull_meV_per_atom": 31, "magnetic_order": "ferromagnetic", "kind_of_order_is_decided_in_this_method": false}, "notes_on_the_results": {"notes": ["The plasma frequency is 1.64 eV along b, 1.41 along c and 1.28 along a, with a root mean square of 1.45.", "The resistivity times λ is 32.9 × 10⁻¹⁶ Ω m² along b, 43.6 along c and 49.1 along a, with a harmonic mean of 40.7.", "The mean plasma frequency is 1.02 eV for the majority spin and 1.04 eV for the minority spin, which add in squares. In these sums the two spins have 0.45 and 0.53 states per eV and atom, with root-mean-square velocities of 1.66 and 1.54 × 10⁵ m/s. With one relaxation time, the current's spin polarisation is 2%, in favour of the minority spin.", "The remaining notes are on the crystal's structure and ground state.", "The magnetic order is undecided, since a rougher run with opposed spins, which are slight within the atomic spheres, ended near or below parallel spins and wasn't followed up. DFT often gives a metal weak moments that the real one lacks, so this one's may not be real."]}, "run_times": {"this_property": ["r²SCAN single point with band energies, 18 runs (18 atoms, 192 k-points, spin-polarised): from 2.7 min (bands at 38 k-points) to 6.2 min (bands at 531 k-points) on 16 vCPUs (AMD EPYC), summing to 87 min.", "BoltzTraP2, band interpolation and Boltzmann transport, 5 runs (18 atoms): from 4 s (26 bands, 38 irreducible k-points) to 12 s (27 bands, 1,136 irreducible k-points) on 4 vCPUs (AMD EPYC), summing to 33 s.", "BoltzTraP2, band interpolation and Boltzmann transport (18 atoms, 27 bands, 3,187 irreducible k-points): 46 s on 32 vCPUs (Intel Xeon).", "Together these used 24 vCPU-hours."]}}